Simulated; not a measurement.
{"formula": "AgZn3", "space_group": "Cmcm", "property": "orbital make-up of the electronic states", "method": {"name": "r²SCAN, with Löwdin's projections of the states", "program": "our DFT code", "known_error": "In our tests on 61 crystals, our DFT code and VASP agreed within 0.05 eV on a centre and 1 point on a share nine times in ten, but another choice of orbitals often changes a share by 10 to 60% of itself, and typically moves a centre by 0.1 eV, or by 0.3 for an early metal's d and 0.7 for a metal's p."}, "notes": ["Our DFT code projects the states on free atoms' orbitals, made orthogonal by Löwdin's method, and our own script averages over energy, so counts and shares are approximate.", "A shell's centre is the mean energy of the middle 80% of its filled states, over all its element's atoms, and its marks are the means around their 10% and 90% points. Its count includes its share of the bonds, so a formally empty shell has one too.", "In our tests against measurement (in arXiv:1505.05245 and arXiv:2007.11150), r²SCAN put the d states of Zn and Cd 1.6 to 3.2 eV too high.", "Energies are from the Fermi level, and states are counted down to −12 eV, or −17 for Zn 3d. A shell may have gaps between its marks, so its centre is a mean and needn't be a level. Weight in a distant band can pull a mark far out, and the centre too.", "Densities of states are of both spins, and are converged to about 5%, except beside narrow peaks and in dips. Those at the Fermi level are averaged over about 0.1 eV, so beside a steep edge they take in its tail."], "caution": "Some of these results are doubtful; see the notes after them.", "values": {"filled_shells": {"Ag 4d": {"electrons_per_atom": 9.9, "centre_eV": -5.53, "lower_mark_eV": -7.1, "upper_mark_eV": -4.4}, "Zn 3d": {"electrons_per_atom": 10.0, "centre_eV": -7.88, "lower_mark_eV": -8.5, "upper_mark_eV": -7.2}}, "states_at_the_fermi_level_per_eV_per_atom": 0.21, "mean_states_per_eV_per_atom_in_ranges_from_the_fermi_level": {"−1.5 to 0 eV": 0.27, "−0.3 to 0 eV": 0.22, "0 to 0.3 eV": 0.2, "0 to 1.5 eV": 0.2}, "shares_at_the_fermi_level_percent": {"Ag 4d": 4, "Zn 3d": 2, "the rest": 95}, "states_at_the_fermi_level_per_eV_per_atom_of_its_element": {"Ag 4d": 0.03, "Zn 3d": 0.004}}, "structure": {"cell": {"a": 5.561, "b": 9.793, "c": 4.368}, "sites": [["Ag", "4c", 0, 0.0908, 0.25], ["Zn", "4c", 0, 0.5818, 0.25], ["Zn", "8g", 0.2453, 0.3342, 0.25]], "relaxed_in": "r²SCAN", "starting_structure": "a calculated one from the Alexandria database"}, "ground_state": {"method": "r²SCAN", "program": "our DFT code", "energy_above_hull_meV_per_atom": 10, "magnetic_order": "none"}, "notes_on_the_results": {"notes": ["Within 1.5 eV of the Fermi level the density of states, per eV and atom and averaged over about 0.1 eV, is highest (0.33) at −1.40 eV. Within 1.5 eV of the Fermi level it is lowest (0.18) at +1.05 eV.", "The rest of the states lies in shells that aren't named, such as most elements' outer s, or in no orbital, as between the atoms. At the Fermi level it is so large that the named shells are a poor description. Most metals' empty p shells aren't projected on, so their neighbours' counts and shares take in part of that weight."]}, "run_times": {"this_property": ["Our DFT code, r²SCAN single point with density of states (8 atoms, 8×8×8 k-mesh, 2,940-point k-mesh for the density of states): 25 s on 16 vCPUs (Intel Xeon)."]}}